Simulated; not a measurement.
{"series": "recombinative desorption, as the reaction changes (crystal: Si; face: (001)-2×1; cover of the other sites: none; site: neighbouring atoms of two dimers in one row; strain: strained by +3.0% in its plane)", "what_changes": "the reaction", "about": "These values are gathered from the members' own records, and the series may have further members that aren't given here. A pair of members is compared in the methods that have both. The methods disagree on it if two put it in opposite orders, each by more than any stated margin, and it's otherwise too close to tell if one is within that margin. Signs are counted likewise. A percentage is null where the mean size is within the margin. Agreement between methods doesn't show that they're right.", "quantities": [{"quantity": "the barrier from the lowest earlier minimum on the surface to the saddle, in eV", "methods_and_checks": ["Plane-wave PAW DFT on slabs in the DFT code, with no zero-point terms. A learned potential proposed the structures, r²SCAN+rVV10 converged them, and any other method is a single point on those. This sort of step missed our check against measurements. Against 6 measured barriers to the desorption of H₂ from Si, Ge and diamond, and of HCl and HBr from Ge, with zero-point terms added and the lowest of our mechanisms for each, r²SCAN+rVV10 was off by 0.33 eV on average (15% of their mean size), and too high in 4. On the same structures the error was 0.34 eV (15%) in HSE06-D3(BJ), 0.43 eV (19%) in rev-vdW-DF2, 0.49 eV (21%) in RPBE. Of 8 differences over 0.3 eV between those cases, r²SCAN+rVV10 had the right sign in 8, and was off by 0.63 eV (39%) on average. Most of the references rest on desorption peaks with an assumed prefactor, and are uncertain by about 15%. The largest misses, on diamond, are each for one mechanism. RPBE has no dispersion term, so can put a state that dispersion binds, as it does a large adsorbed molecule, far too high. The methods' agreement is therefore also counted without it."], "members": [{"member": "Cl* + H* → HCl(g), at neighbouring atoms of two dimers in one row (Si–Cl and Si–H)", "note": "Its own record lists a doubt. In one of its states a bare dimer is flat, and the methods disagree on what that costs. Its saddle is very loose, or another motion's.", "r²SCAN+rVV10": 2.6, "HSE06-D3(BJ)": 2.42, "rev-vdW-DF2": 2.19, "RPBE": 2.19}, {"member": "H* + H* → H₂(g), at neighbouring atoms of two dimers in one row (Si–H and Si–H)", "note": "Its own record lists a doubt. In one of its states a bare dimer is flat, and the methods disagree on what that costs.", "r²SCAN+rVV10": 2.27, "HSE06-D3(BJ)": 2.23, "rev-vdW-DF2": 1.98, "RPBE": 2.01}], "agreement": {"margin": 0.03, "all methods but RPBE": {"on_each_member's_sign": {"agree": 2, "disagree": 0}, "on_each_pair's_order": {"agree": 1, "disagree": 0}}, "all methods": {"on_each_member's_sign": {"agree": 2, "disagree": 0}, "on_each_pair's_order": {"agree": 1, "disagree": 0}}, "HSE06-D3(BJ) against r²SCAN+rVV10": {"on_each_member's_sign": {"agree": 2, "disagree": 0}, "on_each_pair's_order": {"agree": 1, "disagree": 0}, "mean_difference": -0.11, "mean_absolute_difference_as_percent_of_the_mean_size": 4.5, "mean_absolute_difference_in_changes_between_members_as_percent_of_their_mean_size": 42.4}, "rev-vdW-DF2 against r²SCAN+rVV10": {"on_each_member's_sign": {"agree": 2, "disagree": 0}, "on_each_pair's_order": {"agree": 1, "disagree": 0}, "mean_difference": -0.35, "mean_absolute_difference_as_percent_of_the_mean_size": 14.4, "mean_absolute_difference_in_changes_between_members_as_percent_of_their_mean_size": 36.4}, "RPBE against r²SCAN+rVV10": {"on_each_member's_sign": {"agree": 2, "disagree": 0}, "on_each_pair's_order": {"agree": 1, "disagree": 0}, "mean_difference": -0.335, "mean_absolute_difference_as_percent_of_the_mean_size": 13.8, "mean_absolute_difference_in_changes_between_members_as_percent_of_their_mean_size": 45.5}}}, {"quantity": "the largest rise on the whole way from the reactants to the products, any desorption included, in eV", "methods_and_checks": ["Plane-wave PAW DFT on slabs in the DFT code, with no zero-point terms. A learned potential proposed the structures, r²SCAN+rVV10 converged them, and any other method is a single point on those. This sort of step missed our check against measurements. Against 6 measured barriers to the desorption of H₂ from Si, Ge and diamond, and of HCl and HBr from Ge, with zero-point terms added and the lowest of our mechanisms for each, r²SCAN+rVV10 was off by 0.33 eV on average (15% of their mean size), and too high in 4. On the same structures the error was 0.34 eV (15%) in HSE06-D3(BJ), 0.43 eV (19%) in rev-vdW-DF2, 0.49 eV (21%) in RPBE. Of 8 differences over 0.3 eV between those cases, r²SCAN+rVV10 had the right sign in 8, and was off by 0.63 eV (39%) on average. Most of the references rest on desorption peaks with an assumed prefactor, and are uncertain by about 15%. The largest misses, on diamond, are each for one mechanism. RPBE has no dispersion term, so can put a state that dispersion binds, as it does a large adsorbed molecule, far too high. The methods' agreement is therefore also counted without it."], "members": [{"member": "Cl* + H* → HCl(g), at neighbouring atoms of two dimers in one row (Si–Cl and Si–H)", "note": "Its own record lists a doubt. In one of its states a bare dimer is flat, and the methods disagree on what that costs.", "r²SCAN+rVV10": 2.87, "HSE06-D3(BJ)": 2.81, "rev-vdW-DF2": 2.58, "RPBE": 2.32}, {"member": "H* + H* → H₂(g), at neighbouring atoms of two dimers in one row (Si–H and Si–H)", "note": "Its own record lists a doubt. In one of its states a bare dimer is flat, and the methods disagree on what that costs.", "r²SCAN+rVV10": 2.27, "HSE06-D3(BJ)": 2.23, "rev-vdW-DF2": 1.98, "RPBE": 2.01}], "agreement": {"margin": 0.03, "all methods but RPBE": {"on_each_member's_sign": {"agree": 2, "disagree": 0}, "on_each_pair's_order": {"agree": 1, "disagree": 0}}, "all methods": {"on_each_member's_sign": {"agree": 2, "disagree": 0}, "on_each_pair's_order": {"agree": 1, "disagree": 0}}, "HSE06-D3(BJ) against r²SCAN+rVV10": {"on_each_member's_sign": {"agree": 2, "disagree": 0}, "on_each_pair's_order": {"agree": 1, "disagree": 0}, "mean_difference": -0.05, "mean_absolute_difference_as_percent_of_the_mean_size": 1.9, "mean_absolute_difference_in_changes_between_members_as_percent_of_their_mean_size": 3.3}, "rev-vdW-DF2 against r²SCAN+rVV10": {"on_each_member's_sign": {"agree": 2, "disagree": 0}, "on_each_pair's_order": {"agree": 1, "disagree": 0}, "mean_difference": -0.29, "mean_absolute_difference_as_percent_of_the_mean_size": 11.3, "mean_absolute_difference_in_changes_between_members_as_percent_of_their_mean_size": 0.0}, "RPBE against r²SCAN+rVV10": {"on_each_member's_sign": {"agree": 2, "disagree": 0}, "on_each_pair's_order": {"agree": 1, "disagree": 0}, "mean_difference": -0.405, "mean_absolute_difference_as_percent_of_the_mean_size": 15.8, "mean_absolute_difference_in_changes_between_members_as_percent_of_their_mean_size": 48.3}}}, {"quantity": "the reaction energy, in eV", "methods_and_checks": ["Plane-wave PAW DFT on slabs in the DFT code, with no zero-point terms. A learned potential proposed the structures, r²SCAN+rVV10 converged them, and any other method is a single point on those. This sort of step missed our check against measurements. Against 6 measured barriers to the desorption of H₂ from Si, Ge and diamond, and of HCl and HBr from Ge, with zero-point terms added and the lowest of our mechanisms for each, r²SCAN+rVV10 was off by 0.33 eV on average (15% of their mean size), and too high in 4. On the same structures the error was 0.34 eV (15%) in HSE06-D3(BJ), 0.43 eV (19%) in rev-vdW-DF2, 0.49 eV (21%) in RPBE. Of 8 differences over 0.3 eV between those cases, r²SCAN+rVV10 had the right sign in 8, and was off by 0.63 eV (39%) on average. Most of the references rest on desorption peaks with an assumed prefactor, and are uncertain by about 15%. The largest misses, on diamond, are each for one mechanism. RPBE has no dispersion term, so can put a state that dispersion binds, as it does a large adsorbed molecule, far too high. The methods' agreement is therefore also counted without it."], "members": [{"member": "Cl* + H* → HCl(g), at neighbouring atoms of two dimers in one row (Si–Cl and Si–H)", "note": "Its own record lists a doubt. In one of its states a bare dimer is flat, and the methods disagree on what that costs.", "r²SCAN+rVV10": 2.87, "HSE06-D3(BJ)": 2.81, "rev-vdW-DF2": 2.58, "RPBE": 2.32}, {"member": "H* + H* → H₂(g), at neighbouring atoms of two dimers in one row (Si–H and Si–H)", "note": "Its own record lists a doubt. In one of its states a bare dimer is flat, and the methods disagree on what that costs.", "r²SCAN+rVV10": 2.07, "HSE06-D3(BJ)": 1.99, "rev-vdW-DF2": 1.69, "RPBE": 1.59}], "agreement": {"margin": 0.03, "all methods but RPBE": {"on_each_member's_sign": {"agree": 2, "disagree": 0}, "on_each_pair's_order": {"agree": 1, "disagree": 0}}, "all methods": {"on_each_member's_sign": {"agree": 2, "disagree": 0}, "on_each_pair's_order": {"agree": 1, "disagree": 0}}, "HSE06-D3(BJ) against r²SCAN+rVV10": {"on_each_member's_sign": {"agree": 2, "disagree": 0}, "on_each_pair's_order": {"agree": 1, "disagree": 0}, "mean_difference": -0.07, "mean_absolute_difference_as_percent_of_the_mean_size": 2.8, "mean_absolute_difference_in_changes_between_members_as_percent_of_their_mean_size": 2.5}, "rev-vdW-DF2 against r²SCAN+rVV10": {"on_each_member's_sign": {"agree": 2, "disagree": 0}, "on_each_pair's_order": {"agree": 1, "disagree": 0}, "mean_difference": -0.335, "mean_absolute_difference_as_percent_of_the_mean_size": 13.6, "mean_absolute_difference_in_changes_between_members_as_percent_of_their_mean_size": 11.2}, "RPBE against r²SCAN+rVV10": {"on_each_member's_sign": {"agree": 2, "disagree": 0}, "on_each_pair's_order": {"agree": 1, "disagree": 0}, "mean_difference": -0.515, "mean_absolute_difference_as_percent_of_the_mean_size": 20.9, "mean_absolute_difference_in_changes_between_members_as_percent_of_their_mean_size": 8.8}}}]}